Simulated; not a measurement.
{"formula": "EuAl2As2O7", "space_group": "R32", "property": "relaxed structure and formation energy", "method": {"name": "r²SCAN", "program": "dft", "known_error": "On oxides and halides in our tests, it missed measured formation enthalpies by 0.07 eV per atom and volumes by 1% on average. Its competing phases and elements may have used any of our builds. Put on one zero, their energies agreed within 0.13 meV per atom in nine of ten, but about one magnetic run in fifty ended in another state."}, "notes": ["A learned potential took the relaxation's first steps, and DFT finished it. No distortion of lower symmetry was looked for, except any that an order of spins or orbitals brings, so the crystal may be unstable against one.", "The hull is built from a list of measured and predicted phases of these elements, in the same method. Most of those were relaxed by a learned potential and then loosely by DFT, which in a few left the potential's cell as it was.", "A label such as O1 counts that element's sites, in the structure's order.", "Our list of phases has no other structure of this formula, so none was compared.", "r²SCAN can make the volume of a compound of divalent Eu 5% too small.", "r²SCAN can choose the wrong magnetic order, or give one to a crystal that really has none."], "caution": "Some of these results are doubtful; see the notes after them.", "structure": {"cell": {"a": 5.196, "c": 23.513}, "sites": [["Eu", "3a", 0, 0, 0], ["Al", "6c", 0, 0, 0.428], ["As", "6c", 0, 0, 0.2285], ["O", "3b", 0, 0, 0.5], ["O", "18f", 0.0124, 0.4038, 0.9337]], "relaxed_in": "r²SCAN", "before_relaxation": {"source": "a calculated one from the Open Quantum Materials Database", "space_group": "R32", "cell": {"a": 5.142, "c": 22.985}, "sites": [["Eu", "3a", 0, 0, 0], ["Al", "6c", 0, 0, 0.426], ["As", "6c", 0, 0, 0.2278], ["O", "3b", 0, 0, 0.5], ["O", "18f", 0.013, 0.3884, 0.9352]]}}, "values": {"formation_energy_eV_per_atom": -2.497, "energy_above_hull_meV_per_atom": 40, "cohesive_energy_eV_per_atom": 5.41, "band_gap_eV": 0.83, "gap_is_direct": false, "least_direct_gap_eV": 0.86, "density_g_per_cm3": 4.24, "volume_Å3_per_atom": 15.27, "magnetic_order": "ferromagnetic", "kind_of_order_is_decided_in_this_method": false, "net_moment_μB_per_formula_unit": 7.0, "dimensions_of_bonding": 3, "is_polar": false, "nearest_neighbours_Å": {"Al–O": 1.69, "As–O": 1.79, "Eu–O": 2.59}, "neighbours": {"Eu": "6 O at 2.59 Å [EuO₆ trigonal prism]", "Al": "4 O (1 at 1.69 and 3 at 1.77 Å) [AlO₄ tetrahedron]", "As": "3 O at 1.79 Å [AsO₃ trigonal pyramid]", "O1": "2 Al at 1.69 Å (180° apart)", "O2": "1 Al at 1.77 Å, 1 As at 1.79 Å (Al–O–As 115°) and 1 Eu at 2.59 Å"}, "shortest_distances_of_other_pairs_Å": {"Al–Al": 3.39, "Eu–Al": 3.73}, "lowest_mixture_of_other_formulas": [{"formula": "Eu2As2O7", "space_group": "P1", "share_of_atoms": 0.458, "formation_energy_eV_per_atom": -2.333, "structure_is_by_analogy": true}, {"formula": "Al2O3", "space_group": "R-3c", "share_of_atoms": 0.278, "formation_energy_eV_per_atom": -3.308, "structure_is_from": "the Materials Project"}, {"formula": "Al4As2O9", "space_group": "Pbam", "share_of_atoms": 0.208, "formation_energy_eV_per_atom": -2.636, "structure_is_by_analogy": true}, {"formula": "As", "share_of_atoms": 0.056}], "energy_above_that_mixture_meV_per_atom": 40}, "notes_on_the_results": {"notes": ["The lowest orders that were compared lie within 1 meV per magnetic atom of each other, so in this method the crystal would order only below about 10 K, if at all, unless other pairs of spins couple more strongly.", "Through its 6 O, Eu shares corners with 6 Al and 6 As. Through its 4 O, Al shares corners with 3 Eu, 1 Al (Al–O–Al 180°) and 3 As. Through its 3 O, As shares corners with 3 Eu and 3 Al.", "The formation energy is relative to distorted bcc Eu (antiferromagnetic in r²SCAN), fcc Al, black As (not its usual form) and O₂ molecules.", "The relaxed crystal is itself among the listed phases, one from OQMD.", "The magnetic order is undecided, since the lowest states are too close to rank with confidence.", "The band gap is indirect, from Γ to a point near k = (0.31, 0.35, 1). Both edges of the gap belong to the majority spin. The least direct gap within one spin lies at a point near k = (0.31, 0.35, 1). r²SCAN puts europium's filled 4f states too high, so the real gap may be much wider than r²SCAN's. Here k is in the reciprocal axes of the conventional cell."]}, "run_times": {"relaxation_and_ground_state": ["The learned potential PET-OMat, first guess at the structure, which DFT may not use (12 atoms): 7 s on 4 vCPUs (Intel Xeon).", "r²SCAN single point, 5 runs (12 atoms, spin-polarised): from 9 s (49 k-points) to 28 s (196 k-points) on 4 vCPUs, summing to 81 s.", "r²SCAN single point, 4 runs (24 atoms, spin-polarised): from 6 s (64 k-points, light settings) to 25 s (98 k-points) on 16 vCPUs, summing to 73 s.", "r²SCAN relaxation (12 atoms, 108 k-points, spin-polarised, 6 steps): 14 s on 16 vCPUs (Intel Xeon).", "r²SCAN single point with band energies (12 atoms, 196 k-points, bands at 89 k-points, spin-polarised): 29 s on 16 vCPUs (Intel Xeon).", "r²SCAN single point with band energies (12 atoms, 196 k-points, bands at 12 k-points, spin-polarised): 35 s on 4 vCPUs (Intel Xeon).", "Together these used 39 vCPU-minutes."]}}